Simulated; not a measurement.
{"formula": "Hf2ON2", "space_group": "C2", "property": "refractive index and optical absorption", "method": {"name": "r²SCAN by independent particles, moved to HSE06's gap, without excitons, local fields, phonons or spin–orbit coupling", "program": "dft", "known_error": "In our tests on 54 crystals with direct gaps over 1.2 eV, it missed the refractive index measured below the gap by 3% on average, while Abbe numbers were about a quarter too high, and absorption near the edge was often only half the measured."}, "notes": ["The onsets share the error of HSE06's gap. In our tests on 150 semiconductors to which it gave 1 to 4 eV, HSE06 missed the measured gap by 0.3 eV on average, and was up to about 1 eV too narrow in ionic ones.", "Coordinates of k are in the reciprocal axes of the conventional cell.", "The remaining notes are on the crystal's structure and ground state.", "The gap in r²SCAN is typically 20 to 30% too narrow, by our tests."], "structure": {"cell": {"a": 9.511, "b": 5.415, "c": 10.282, "beta": 108.56}, "sites": [["Hf", "4c", 0.0569, 0, 0.1608], ["Hf", "4c", 0.0607, 0.4874, 0.6601], ["Hf", "4c", 0.2016, 0.9967, 0.5899], ["Hf", "4c", 0.2098, 0.4951, 0.0881], ["O", "2a", 0, 0.312, 0], ["O", "2b", 0, 0.822, 0.5], ["O", "4c", 0.0966, 0.663, 0.2587], ["N", "4c", 0.104, 0.1569, 0.7569], ["N", "4c", 0.1474, 0.8549, 0.0029], ["N", "4c", 0.1508, 0.3632, 0.5048], ["N", "4c", 0.2471, 0.2122, 0.2508]], "relaxed_in": "r²SCAN", "starting_structure": "a calculated one from the Materials Project"}, "values": {"refractive_index_at_long_wavelengths": 2.52, "electronic_permittivity": 6.35, "refractive_index_at_589_nm": 2.63, "refractive_index_at_589_nm_by_polarisation": {"at 33° from c": 2.54, "along b": 2.66, "at 15° from a": 2.68}, "birefringence_at_long_wavelengths": 0.118, "birefringence_at_589_nm": 0.137, "abbe_number": 18, "onset_of_direct_absorption_at_1_per_μm_eV": 3.59, "onset_above_band_gap_eV": 0.04, "onset_of_direct_absorption_at_10_per_μm_eV": 3.89, "direct_absorption_at_589_nm_per_μm": 0, "efficiency_of_an_ideal_solar_cell_0.5_μm_thick_by_direct_absorption_percent": 0.9}, "ground_state": {"method": "r²SCAN", "program": "dft", "energy_above_hull_meV_per_atom": 76, "magnetic_order": "none"}, "notes_on_the_results": {"notes": ["Every transition is moved up by 0.76 eV, which makes the least direct gap 3.55 eV, as in HSE06. That is also its band gap.", "The transition across r²SCAN's least direct gap, at a point near k = (0, 0.57, 0), is weak: its Kane energy 2|p|²/m is 0.66 eV, as a mean over polarisations. The first transition at that point whose mean Kane energy is 1 eV or more lies 1.34 eV higher.", "Some polarisation reaches 1 per μm at 3.55 eV, and at 3.70 eV all of them do, a spread of 0.15 eV. The first polarisation lies at 25° from a and the last at 46° from c, 88° apart.", "Up to 11 eV, the mean ε₂, smoothed by 0.1 eV, has a peak of 7.3 at 6.3 eV.", "The remaining notes are on the crystal's structure and ground state.", "The crystal lies 76 meV per atom above another structure of this formula, one from the Materials Project in space group P1."]}, "run_times": {"this_property": ["HSE06 single point with band energies (20 atoms, 50 k-points, bands at 6 k-points): 1.8 min on 16 vCPUs (Intel Xeon).", "r²SCAN single point with independent-particle optics (20 atoms, 72 k-points, 36-point k-mesh for the optics, 233 bands, k·p interpolation between the k-points): 3.3 min on 4 vCPUs (Intel Xeon).", "r²SCAN single point with independent-particle optics (20 atoms, 72 k-points, 1 k-point for the optics, 71 empty bands): 87 s on 4 vCPUs (Intel Xeon).", "Together these used 48 vCPU-minutes."]}}